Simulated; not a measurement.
{"formula": "Ac2CuO4", "space_group": "I4/mmm", "property": "magnetic ground state among collinear orders", "method": {"name": "r²SCAN+U (U = 3 eV on Cu)", "program": "dft", "known_error": "It can choose the wrong order, or give one to a crystal that really has none, and on three antiferromagnets of divalent Cu in our tests, r²SCAN with a U made the strongest coupling 1.3 to 1.9 times the measured one."}, "notes": ["The moments are spins alone, and a site's is that within a sphere whose radius is about 0.4 of its atom's shortest bond.", "The values with spin–orbit coupling rest on a further run, with no atom moved and the spins started along c. All the others leave it out.", "In our tests on ten oxides and oxychlorides of divalent Cu, the gap in r²SCAN with a U missed measured ones by 0.4 eV on average, and was from 1.0 too narrow to 0.4 too wide."], "caution": "Some of these results are doubtful; see the notes after them.", "values": {"magnetic_order": "antiferromagnetic", "kind_of_order_is_decided_in_this_method": true, "net_moment_μB_per_formula_unit": 0.0, "site_moments_μB": {"Cu": [0.6, -0.6]}, "with_spin_orbit": {"sizes_of_spin_moments_μB": {"Cu": 0.6}}, "without_it_on_the_same_k_points": {"sizes_of_spin_moments_μB": {"Cu": 0.6}}, "list_of_orders": [{"order": "the ground state's order (spins opposed in all of the Cu–Cu pairs at 3.86 Å and half at 7.40 Å)", "energy_meV_per_magnetic_atom": -181}, {"order": "spins opposed in half of the Cu–Cu pairs at 3.86 Å and half at 7.40 Å", "energy_meV_per_magnetic_atom": -89}, {"order": "spins opposed in none of the Cu–Cu pairs at 3.86 Å and all at 7.40 Å", "energy_meV_per_magnetic_atom": 0.0}, {"order": "parallel spins", "energy_meV_per_magnetic_atom": 0}]}, "structure": {"cell": {"a": 3.852, "c": 13.794}, "sites": [["Cu", "2a", 0, 0, 0], ["Ac", "4e", 0, 0, 0.362], ["O", "4c", 0, 0.5, 0], ["O", "4e", 0, 0, 0.1816]], "relaxed_in": "r²SCAN+U (U = 3 eV on Cu)", "starting_structure": "a calculated one from the Alexandria database"}, "ground_state": {"method": "r²SCAN+U", "program": "dft", "energy_above_hull_meV_per_atom": 0}, "notes_on_the_results": {"notes": ["By their coarse meshes of k-points, the list's energies can be several meV off.", "Spins are opposed in all of the Cu–Cu pairs at 3.85 Å and in none at 5.45 Å. The spins form alternating (110) layers, 2.7 Å apart. The pairs that O bridges at over 140° are Cu–O–Cu at 3.85 Å (180°), all opposed.", "This is the lowest state found from five collinear starts. The list's distances and energies, per Cu, are from rougher runs with fewer k-points, on the structure relaxed from parallel spins. With the two compared states relaxed and with the full k-points, this state lies 180 meV per Cu below parallel spins. The list leaves out the state without moments, which lies at +77. In the list, the states at 0.0 and 0 are metals.", "The electrons with a U may settle in several states, and this is the lowest that a search found in this cell."]}}